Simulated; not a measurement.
{"formula": "Eu2SiN3", "space_group": "Cmce", "property": "magnetic ground state among collinear orders", "method": {"name": "r²SCAN", "program": "dft", "known_error": "On compounds whose moments are Eu's in our tests, it told rightly whether a magnet has a net moment or is an antiferromagnet in 40 of 65, gave a net moment to 25 of the 51 antiferromagnets, and gave moments to all 6 that have no magnetic order. Its competing phases and elements may have used one too. Put on one zero, their energies agreed within 0.13 meV per atom in nine of ten, but about one magnetic run in fifty ended in another state."}, "notes": ["The moments are spins alone, and a site's is that within a sphere whose radius is about 0.4 of its atom's shortest bond.", "A label such as Eu1 counts that element's sites, in the structure's order.", "The polarisation is averaged over about 0.1 eV.", "r²SCAN can make the volume of a compound of divalent Eu 5% too small.", "r²SCAN can choose the wrong magnetic order in a metal."], "caution": "Some of these results are doubtful; see the notes after them.", "structure": {"cell": {"a": 5.419, "b": 10.607, "c": 11.642}, "sites": [["Eu", "8f", 0, 0.0516, 0.1439], ["Eu", "8f", 0, 0.1408, 0.5757], ["Si", "8f", 0, 0.2429, 0.3353], ["N", "8e", 0.25, 0.2801, 0.25], ["N", "8f", 0, 0.0808, 0.3665], ["N", "8f", 0, 0.1587, 0.9551]], "relaxed_in": "r²SCAN", "starting_structure": "a measured one from the Crystallography Open Database"}, "values": {"magnetic_order": "ferromagnetic", "kind_of_order_is_decided_in_this_method": true, "net_moment_μB_per_formula_unit": 13.0, "magnetisation_T": 1.81, "site_moments_μB": {"Eu1": 6.46, "Eu2": 6.34, "N1": -0.06, "N2": -0.12, "N3": -0.11}, "spin_polarisation_at_fermi_level_percent": 100, "whole_band_gap_of_the_insulating_spin_eV": 2.75, "list_of_orders": [{"order": "parallel spins", "energy_meV_per_magnetic_atom": 0}, {"order": "spins opposed in none of the Eu1–Eu2 pairs at 3.36 Å, half at 3.48 Å, half of the Eu1–Eu1 pairs at 3.67 Å, half of the Eu2–Eu2 pairs at 4.88 Å, none of the Eu1–Eu2 pairs at 5.05 Å and none at 5.12 Å", "energy_meV_per_magnetic_atom": 13.7}, {"order": "spins opposed in none of the Eu1–Eu2 pairs at 3.36 Å, none at 3.48 Å, all of the Eu1–Eu1 pairs at 3.67 Å, all of the Eu2–Eu2 pairs at 4.88 Å, none of the Eu1–Eu2 pairs at 5.05 Å and all at 5.12 Å", "energy_meV_per_magnetic_atom": 15.5}]}, "measured": ["The measured magnetic order is ferromagnetic, at 1.8 K, by magnetisation measurements (Zeuner et al., Journal of the American Chemical Society, 2009).", "A real order can be non-collinear, or repeat over a longer distance than any of the few arrangements that are calculated."], "ground_state": {"method": "r²SCAN", "program": "dft", "energy_above_hull_meV_per_atom": 0}, "notes_on_the_results": {"notes": ["By their coarse meshes of k-points, the list's energies can be several meV off.", "Its Eu has a moment of about 6 μB, which marks it as trivalent, or nearly so. The real trivalent ion has no moment in its ground state, since its orbital moment, which is left out here, cancels its spin. r²SCAN also puts its one empty majority-spin 4f level at or just above the Fermi level, which closes any real gap or makes it far too narrow.", "The pairs that N bridges at over 140° are Eu–N–Eu at 4.88 to 5.42 Å (142 to 174°).", "This is the lowest state found from 18 collinear starts. The list's distances and energies, per Eu, are from rougher runs with fewer k-points, on the structure relaxed from parallel spins. With the two compared states relaxed and with the full k-points, the best other state of short period lies 15.4 meV per Eu higher. An order that turns over less often, as with two layers up and two down, lies closer to parallel spins, at +12.8 meV per Eu with the full k-points, but isn't counted as the best other state. The list leaves out further states, from +21 up.", "It is a half-metal, with its gap in the minority spin. r²SCAN puts europium's filled 4f states too high, which often closes a gap, and then makes its magnetic order and spin polarisation unreliable. In that functional the crystal's electrons nearly fill whole bands, so the real one may well be a semiconductor."]}}